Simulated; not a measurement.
{"formula": "Ba10SrCa6", "space_group": "C2/m", "property": "relaxed structure and formation energy", "method": {"name": "r²SCAN", "program": "dft", "known_error": "On alloys and other crystals with few anions or none in our tests, it missed measured formation enthalpies by 0.05 eV per atom and volumes by 1.5% on average. Its competing phases and elements may have used any of our builds. Put on one zero, their energies agreed within 0.13 meV per atom in nine of ten, but about one magnetic run in fifty ended in another state."}, "notes": ["A learned potential took the relaxation's first steps, and DFT finished it. No distortion of lower symmetry was looked for, except any that an order of spins or orbitals brings, so the crystal may be unstable against one.", "The hull is built from a list of measured and predicted phases of these elements, in the same method. Most of those were relaxed by a learned potential and then loosely by DFT, which in a few left the potential's cell as it was.", "The states at the Fermi level are averaged over about 0.1 eV.", "A label such as Ba1 counts that element's sites, in the structure's order.", "The formation energy is relative to bcc Ba, fcc Sr (ferromagnetic in r²SCAN, unlike the real metal; the moments lower that metal by about 8 meV per Sr atom) and fcc Ca.", "Our list of phases has no other structure of this formula, so none was compared."], "caution": "Some of these results are doubtful; see the notes after them.", "structure": {"cell": {"a": 11.521, "b": 20.741, "c": 8.324, "beta": 92.37}, "sites": [["Ba", "4g", 0, 0.3355, 0], ["Ba", "4h", 0, 0.3305, 0.5], ["Ba", "4i", 0.3046, 0, 0.3326], ["Ba", "8j", 0.1518, 0.149, 0.6659], ["Sr", "2a", 0, 0, 0], ["Ca", "4i", 0.3563, 0, 0.8409], ["Ca", "8j", 0.1726, 0.1762, 0.1551]], "relaxed_in": "r²SCAN", "before_relaxation": {"source": "a calculated one from the Alexandria database", "space_group": "P-31m", "cell": {"a": 11.572, "c": 8.271}, "sites": [["Ba", "2c", "1/3", "2/3", 0], ["Ba", "2d", "1/3", "2/3", 0.5], ["Ba", "6k", 0.3085, 0, 0.3353], ["Sr", "1a", 0, 0, 0], ["Ca", "6k", 0.3511, 0, 0.8457]]}}, "values": {"formation_energy_eV_per_atom": 0.042, "energy_above_hull_meV_per_atom": 51, "cohesive_energy_eV_per_atom": 2.0, "band_gap_eV": 0.0, "states_at_fermi_level_per_eV_per_atom": 0.98, "unenhanced_sommerfeld_coefficient_mJ_per_K2_per_mol_of_atoms": 2.31, "density_g_per_cm3": 2.84, "volume_Å3_per_atom": 58.45, "magnetic_order": "antiferromagnetic", "kind_of_order_is_decided_in_this_method": true, "net_moment_μB_per_formula_unit": 0.0, "dimensions_of_bonding": 3, "is_polar": false, "nearest_neighbours_Å": {"Ba–Ca": 3.99, "Ba–Ba": 4.16, "Sr–Ca": 4.33}, "neighbours": {"Ba1": "6 Ca (2 at 3.99 and 4 at 4.04 Å) and 4 Ba (2 at 4.16 and 2 at 4.80 Å)", "Ba2": "8 Ba at 4.16 to 4.37 Å and 6 Ca (2 at 4.65, 2 at 4.79 and 2 at 4.85 Å)", "Ba3": "5 Ca at 4.16 to 4.25 Å, 4 Ba (2 at 4.37 and 2 at 4.56 Å) and 1 Sr at 4.38 Å", "Ba4": "5 Ca at 4.11 to 4.38 Å, 5 Ba at 4.32 to 4.80 Å and 1 Sr at 4.56 Å", "Sr": "6 Ca (4 at 4.33 and 2 at 4.36 Å) and 6 Ba (2 at 4.38 and 4 at 4.56 Å)", "Ca1": "7 Ba at 3.99 to 4.25 Å, 1 Ca at 4.15 Å and 1 Sr at 4.36 Å", "Ca2": "9 Ba at 4.04 to 4.79 Å, 1 Sr at 4.33 Å and 2 Ca at 4.43 and 4.65 Å"}, "lowest_mixture_of_other_formulas": [{"formula": "Ba13Sr2", "space_group": "P-1", "share_of_atoms": 0.441, "formation_energy_eV_per_atom": -0.022, "structure_is_from": "Alexandria"}, {"formula": "Ca", "share_of_atoms": 0.353}, {"formula": "Ba", "share_of_atoms": 0.206}], "energy_above_that_mixture_meV_per_atom": 51}, "notes_on_the_results": {"notes": ["The crystal's relaxation began in space group P-31m with 17 atoms in the primitive cell, and didn't keep that symmetry.", "DFT often gives a metal weak moments that the real one lacks, so this one's may not be real."]}, "run_times": {"relaxation_and_ground_state": ["The learned potential PET-MAD, first guess at the structure, which DFT may not use (17 atoms): 11 s on 4 vCPUs (Intel Xeon).", "r²SCAN single point, 2 runs (17 atoms): 33 s (45 k-points, light settings) and 68 s (12 k-points, spin-polarised) on 4 vCPUs (Intel Xeon).", "r²SCAN single point, 13 runs (spin-polarised, light settings): from 21 s (17 atoms, 80 k-points) to 6.7 min (68 atoms, 12 k-points) on 16 vCPUs, summing to 29 min.", "r²SCAN relaxation, 7 runs (spin-polarised): from 94 s (17 atoms, 80 k-points, 3 steps) to 7.0 min (17 atoms, 80 k-points, 5 steps) on 16 vCPUs, summing to 26 min.", "r²SCAN single point with band energies (34 atoms, 48 k-points, bands at 78 k-points, spin-polarised): 11 min on 16 vCPUs (Intel Xeon).", "Together these used 18 vCPU-hours."]}}